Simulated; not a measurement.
{"formula": "CeEuAgTe3", "space_group": "Cmcm", "property": "relaxed structure and formation energy", "method": {"name": "r²SCAN+rVV10", "program": "dft", "known_error": "On compounds with a large volume per atom in our tests, it missed measured formation enthalpies by 0.06 eV per atom and volumes by 1.7% on average."}, "notes": ["A learned potential took the relaxation's first steps, and DFT finished it. No distortion of lower symmetry was looked for, except any that an order of spins or orbitals brings, so the crystal may be unstable against one.", "The values with spin–orbit coupling rest on a further run, with no atom moved and the spins started along c. All the others leave it out.", "The hull is built from a list of measured and predicted phases of these elements, in the same method. Most of those were relaxed by a learned potential and then loosely by DFT, which in a few left the potential's cell as it was.", "In our tests the cohesive energies of 22 transition metals missed by 0.4 eV per atom on average, and a compound carries its elements' errors in proportion.", "A label such as Te1 counts that element's sites, in the structure's order.", "Our list of phases has no other structure of this formula, so none was compared.", "r²SCAN leaves the 4f electron of trivalent Ce at the Fermi level, which can make an insulator a metal. A partly filled 4f shell has several states in r²SCAN, and a calculation can end in one that is up to 0.1 eV per atom above the lowest. r²SCAN can make the volume of a compound of divalent Eu 5% too small.", "Its two gaps alone don't show whether spin–orbit coupling has inverted the bands.", "With spin–orbit coupling a gap in r²SCAN+rVV10 is usually too narrow, unless the bands are inverted, so it needn't be nearer the real one than the gap without.", "r²SCAN+rVV10 can choose the wrong magnetic order, or give one to a crystal that really has none.", "The moment on Ce is the spin alone, without the orbital moment, which opposes the spin and is usually larger."], "caution": "Some of these results are doubtful; see the notes after them.", "values": {"formation_energy_eV_per_atom": -1.407, "energy_above_hull_meV_per_atom": 10, "cohesive_energy_eV_per_atom": 4.31, "band_gap_eV": 0.36, "gap_is_direct": true, "least_direct_gap_eV": 0.36, "density_g_per_cm3": 6.89, "volume_Å3_per_atom": 31.45, "magnetic_order": "ferromagnetic", "kind_of_order_is_decided_in_this_method": false, "net_moment_μB_per_formula_unit": 8.0, "formation_energy_with_spin_orbit_eV_per_atom": -1.398, "band_gap_with_spin_orbit_eV": 0.14, "dimensions_of_bonding": 3, "is_polar": false, "nearest_neighbours_Å": {"Ag–Te": 2.79, "Ce–Te": 3.19, "Eu–Te": 3.29}, "neighbours": {"Ag": "4 Te (2 at 2.79 and 2 at 2.82 Å), 4 Ce at 3.68 Å and 2 Eu at 3.86 Å [AgTe₄ tetrahedron, angles 100 to 113°]", "Ce": "6 Te (4 at 3.19 and 2 at 3.21 Å) and 4 Ag at 3.68 Å [CeTe₆ octahedron, angles 86 to 94°]", "Eu": "8 Te (2 at 3.29, 4 at 3.37 and 2 at 4.02 Å) and 2 Ag at 3.86 Å", "Te1": "2 Ag at 2.82 Å (104° apart), 2 Ce at 3.21 Å and 2 Eu at 3.29 Å", "Te2": "1 Ag at 2.79 Å, 2 Ce at 3.19 Å and 3 Eu (2 at 3.37 and 1 at 4.02 Å)"}, "lowest_mixture_of_other_formulas": [{"formula": "Ce10Te19", "space_group": "P4_2/n", "share_of_atoms": 0.483, "formation_energy_eV_per_atom": -1.563, "structure_is_from": "the Materials Project"}, {"formula": "EuTe", "space_group": "Fm-3m", "share_of_atoms": 0.333, "formation_energy_eV_per_atom": -1.973, "structure_is_from": "the Materials Project"}, {"formula": "Ag", "share_of_atoms": 0.133}, {"formula": "Ag2Te", "space_group": "P2_1/c", "share_of_atoms": 0.05, "formation_energy_eV_per_atom": -0.081, "structure_is_from": "the Materials Project"}], "energy_above_that_mixture_meV_per_atom": 10}, "structure": {"cell": {"a": 4.45, "b": 14.597, "c": 11.62}, "sites": [["Ag", "4c", 0, 0.4752, 0.25], ["Ce", "4a", 0, 0, 0], ["Eu", "4c", 0, 0.7594, 0.25], ["Te", "4c", 0, 0.0937, 0.25], ["Te", "8f", 0, 0.3521, 0.0664]], "relaxed_in": "r²SCAN+rVV10", "before_relaxation": {"source": "a calculated one from the Open Quantum Materials Database", "space_group": "Cmcm", "cell": {"a": 4.445, "b": 14.693, "c": 11.751}, "sites": [["Ag", "4c", 0, 0.4739, 0.25], ["Ce", "4a", 0, 0, 0], ["Eu", "4c", 0, 0.761, 0.25], ["Te", "4c", 0, 0.0956, 0.25], ["Te", "8f", 0, 0.3501, 0.0673]]}}, "notes_on_the_results": {"notes": ["Through its 4 Te, Ag shares edges with 4 Ce and 3 Eu, and corners with 2 Ag (Ag–Te–Ag 104°) and 4 Eu. Through its 6 Te, Ce shares edges with 4 Ag, 2 Ce and 6 Eu, and corners with 2 Ce (Ce–Te–Ce 130°) and 4 Eu. Through its 8 Te, Eu shares faces with 2 Eu, edges with 3 Ag, 6 Ce and 4 Eu, and corners with 4 Ag and 4 Ce.", "The formation energy is relative to fcc Ag, fcc Ce, distorted bcc Eu (antiferromagnetic in r²SCAN+rVV10) and trigonal Te.", "The magnetic order is undecided, since the states that were compared may fill their orbitals differently.", "The band gap is direct, at a point near k = (0, 0.78, 0). Both edges of the gap belong to the majority spin. r²SCAN puts europium's filled 4f states too high, so the real gap may be much wider than r²SCAN's. Here k is in the reciprocal axes of the conventional cell.", "A run with spin–orbit coupling can settle in several states, so it was started both afresh and from the saved density of a run without the coupling. The start from the density gives the values with the coupling, since it ended 159 meV per Ce atom below the fresh start, which had a gap of 0.12 eV. These starts can't rule out a still lower state. Each run that read the density was on the DFT code, and its time includes a repeat of the run that saved it."]}, "run_times": {"relaxation_and_ground_state": ["The learned potential PET-OMat, first guess at the structure, which DFT may not use (12 atoms): 11 s on 4 vCPUs (AMD EPYC).", "r²SCAN+rVV10 single point (12 atoms, 24 k-points, spin-polarised): 2.6 min on 4 vCPUs (Intel Xeon).", "r²SCAN+rVV10 single point, 15 runs (spin-polarised): from 42 s (12 atoms, 81 k-points, light settings) to 13 min (24 atoms, 40 k-points, light settings) on 16 vCPUs (Intel Xeon), summing to 61 min.", "r²SCAN+rVV10 single point, 2 runs (24 atoms, 60 k-points, spin-polarised): 31 to 36 min each on 32 vCPUs (Intel Xeon).", "r²SCAN+rVV10 relaxation, 2 runs (spin-polarised): 4.7 min (12 atoms, 81 k-points, 5 steps) and 9.6 min (24 atoms, 36 k-points, 4 steps) on 16 vCPUs (Intel Xeon).", "r²SCAN+rVV10 relaxation (24 atoms, 36 k-points, spin-polarised, 4 steps): 23 min on 32 vCPUs (Intel Xeon).", "r²SCAN+rVV10 single point with band energies, 4 runs (12 atoms, spin-polarised): from 84 s (48 k-points, bands at 16 k-points) to 2.3 min (120 k-points, bands at 82 k-points) on 16 vCPUs (Intel Xeon), summing to 7.3 min.", "r²SCAN+rVV10+SOC single point with band energies, 2 runs (12 atoms, 48 k-points): 15 min (bands at 16 k-points) and 18 min (with a search for the band edges over many further k-points) on 16 vCPUs (Intel Xeon).", "r²SCAN+rVV10+SOC single point with band energies, 2 runs (12 atoms, 48 k-points): 21 min (bands at 16 k-points) and 46 min (with a search for the band edges over many further k-points) on 4 vCPUs (Intel Xeon).", "Together these used 83 vCPU-hours."]}}